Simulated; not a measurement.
{"material": "Ti₂Ga on InP(110)", "family": "metallic compounds on III–V and II–VI semiconductors", "design": {"semiconductor": "InP", "face": "(110)", "contact": "Ti2Ga"}, "name": "Ti₂Ga on InP(110)", "semiconductor": "InP", "semiconductor_face": "(110)", "contact": "Ti2Ga", "contact_structure": "relaxed from COD 1522382", "contact_space_group": "P6_3/mmc", "spin": "none, so any magnetic order is left out", "terminating_element": null, "segregated_element": null, "method": "Periodic cells of alternating semiconductor and contact, each with two interfaces and its own orientation of the contact, which takes the strain. The learned potential PET-MAD chose each cell's endings and arrangement. Our DFT code then relaxed all but the semiconductor's middle in r²SCAN (PAW, 480 eV). A barrier joins r²SCAN's Fermi level to the bulk's HSE06 band edges through the electrostatic potential in that middle, with spin–orbit coupling in the valence edge. It and the interface energy are means of the cell's two interfaces. The interface energy is against the bulk semiconductor and the strained contact, whose strain energy is the learned potential's, at the chemical potentials given, which are in the middle of any range that is left free, and against the pure element for any added atoms. That with no reservoir has each cell at the potentials that favour it least, of those that the two crystals allow. A relaxation has settled once its forces are under 0.12 eV/Å and the next step promises under 0.03 eV, or once they are under 0.35 eV/Å and two steps have gained under 0.03 eV.", "check_against_measurements": {"summary": "This method failed its comparison with measurements on such contacts. Against 47 published barriers of cleanly laid contacts on III–V crystals, nearly all pure metals and two on an antimony-covered face, it was 0.30 eV off (root mean square), and 0.19 eV too low on average. The difference between two contacts on one crystal was 0.22 eV off, which is worse than the 0.17 eV of predicting none, though the difference between two semiconductors under one metal did beat that. These compounds, the ordered alloys and interface energies are unchecked. So these values are this method's, and aren't known to be a real contact's.", "properties": {}}, "notes": ["every interface is clean and at 0 K; the search lets the outer 3 to 4 Å of each crystal mix, which for a reactive metal can take up most or all of the contact, as that may be only 11 Å thick", "the search is short and can miss the lowest arrangement, and the barriers have no image lowering or band bending", "the k-mesh is shifted to leave out the zone's centre, so states at a band's very edge aren't sampled; a negative barrier means that the Fermi level lies in the band, and its size is rough", "VASP supplied the band edges' small steps from the k-mesh to the true extrema, and the spin–orbit shift"], "caution": "Some of these results are doubtful; see the notes after them.", "electron_barrier_eV": 0.35, "hole_barrier_eV": 0.99, "hse06_band_gap_eV": 1.34, "interface_energy_J_per_m2": 0.23, "interface_energy_with_no_reservoir_J_per_m2": 0.55, "values_are": "means over the cells", "cells_without_a_result": 0, "barrier_standard_error_eV": 0.14, "barrier_standard_error_is": "from the 0.14 eV by which such a contact's cells usually scatter", "chemical_potentials_against_the_elements_eV": {"In": -0.38, "P": -0.38, "Ti": -0.35, "Ga": -0.69}, "cells": [{"contact_face": "(10-10)", "contact_strains_percent": [2.6, -2.2], "area_angstrom2": 98.6, "formula": "Ga27In45P48Ti62", "electron_barrier_eV": 0.35, "hole_barrier_eV": 0.99, "interface_energy_J_per_m2": 0.23, "rough_electron_barriers_at_the_semiconductors_upper_and_lower_faces_from_the_field_in_its_middle_eV": [0.48, 0.22], "k_mesh": [4, 2, 1], "largest_force_eV_per_angstrom": 0.055, "relaxation_settled": true, "thickest_mixed_layer_angstrom": 1.6, "contact_atoms": 89, "contact_atoms_over_3.6_angstrom_from_the_semiconductors": 52, "structure_from_the_learned_potential": {"lattice_angstrom": [[4.174, 5.904, 0.0], [-12.523, 5.904, 0.0], [-1.708, -2.425, 38.353]], "species": ["Ti", "Ti", "Ti", "Ga", "Ga", "Ti", "Ga", "Ga", "Ti", "Ti", "Ti", "Ti", "Ti", "Ti", "Ti", "Ti", "P", "Ga", "Ga", "Ga", "Ti", "Ti", "Ti", "Ti", "P", "P", "P", "P", "Ti", "In", "In", "In", "P", "P", "P", "In", "In", "In", "In", "P", "P", "In", "In", "P", "P", "In", "In", "In", "In", "In", "P", "P", "P", "P", "In", "In", "In", "In", "P", "P", "P", "P", "In", "In", "In", "In", "P", "P", "P", "P", "In", "In", "In", "In", "P", "P", "P", "P", "In", "In", "In", "In", "P", "P", "P", "P", "In", "In", "In", "In", "P", "P", "P", "P", "P", "P", "In", "In", "P", "P", "In", "In", "In", "In", "In", "P", "P", "In", "P", "P", "P", "P", "In", "Ti", "Ti", "In", "Ti", "P", "Ti", "P", "Ti", "Ti", "In", "Ti", "Ti", "Ti", "Ga", "Ti", "Ti", "Ga", "Ti", "Ti", "Ga", "Ga", "Ga", "Ti", "Ti", "Ti", "Ti", "Ga", "Ga", "Ga", "Ti", "Ti", "Ti", "Ti", "Ti", "Ti", "Ti", "Ti", "Ti", "Ti", "Ti", "Ti", "Ga", "Ga", "Ga", "Ga", "Ga", "Ga", "Ga", "Ga", "Ti", "Ti", "Ti", "Ti", "Ti", "Ti", "Ti", "Ti", "Ti", "Ti", "Ti", "Ti", "Ti", "Ti", "Ti", "Ti", "Ga", "Ga", "Ga", "Ga"], "cartesian_positions_angstrom": [[-8.434, 11.208, -15.242], [-7.421, 6.706, -15.127], [-1.179, 3.841, -14.88], [-10.038, 6.031, -15.012], [-4.835, 7.503, -14.945], [-2.249, 8.24, -14.804], [-3.805, 3.083, -14.762], [1.459, 4.554, -14.781], [-6.697, 9.35, -13.803], [-9.224, 8.565, -13.768], [-1.925, 1.207, -13.67], [-0.412, 6.391, -13.596], [-8.267, 4.196, -13.638], [0.672, 1.921, -13.595], [-3.09, 5.654, -13.52], [-5.666, 4.942, -13.524], [-7.432, 6.917, -12.761], [-8.585, 11.01, -12.776], [-1.256, 3.782, -12.382], [-2.291, 8.231, -12.299], [-9.804, 6.112, -12.348], [-5.074, 7.519, -12.26], [-3.828, 3.155, -11.955], [1.255, 4.59, -11.902], [0.87, 6.848, -11.557], [-5.568, 9.745, -11.569], [-10.415, 8.235, -11.533], [-4.396, 5.473, -11.362], [-7.954, 8.808, -11.228], [-0.468, 0.975, -10.83], [-7.417, 5.407, -10.465], [-2.129, 8.657, -9.645], [-4.111, 4.257, -9.519], [0.147, 4.603, -9.499], [-8.226, 10.455, -9.327], [-1.809, 2.995, -9.399], [2.147, 3.191, -8.995], [-5.753, 9.437, -8.862], [-8.408, 5.723, -7.458], [-2.109, 7.405, -7.393], [-6.288, 7.329, -7.381], [-4.176, 5.885, -7.339], [-0.001, 5.946, -7.329], [-2.119, 1.54, -7.29], [-10.404, 7.33, -7.237], [-0.038, 0.088, -7.201], [-6.262, 8.855, -5.218], [-6.262, 2.952, -5.218], [-10.436, 8.855, -5.218], [-2.087, 2.952, -5.218], [-8.349, 4.428, -5.218], [-4.174, 4.428, -5.218], [-8.349, 10.331, -5.218], [0.0, 4.428, -5.218], [-8.349, 5.904, -3.131], [-4.174, 5.904, -3.131], [-12.524, 5.904, -3.131], [0.0, 5.904, -3.131], [-6.262, 7.38, -3.131], [-2.087, 7.38, -3.131], [-10.436, 7.38, -3.131], [-2.087, 1.476, -3.131], [-6.262, 8.855, -1.044], [-6.262, 2.952, -1.044], [-10.436, 8.855, -1.044], [-2.087, 2.952, -1.044], [-8.349, 4.428, -1.044], [-4.174, 4.428, -1.044], [-8.349, 10.331, -1.044], [0.0, 4.428, -1.044], [-8.349, 5.904, 1.044], [-4.174, 5.904, 1.044], [-12.524, 5.904, 1.044], [0.0, 5.904, 1.044], [-6.262, 7.38, 1.044], [-2.087, 7.38, 1.044], [-10.436, 7.38, 1.044], [-2.087, 1.476, 1.044], [-6.262, 8.855, 3.131], [-6.262, 2.952, 3.131], [-10.436, 8.855, 3.131], [-2.087, 2.952, 3.131], [-8.349, 4.428, 3.131], [-4.174, 4.428, 3.131], [-8.349, 10.331, 3.131], [0.0, 4.428, 3.131], [-8.349, 5.904, 5.218], [-4.174, 5.904, 5.218], [-12.524, 5.904, 5.218], [0.0, 5.904, 5.218], [-6.262, 7.38, 5.218], [-2.087, 7.38, 5.218], [-10.436, 7.38, 5.218], [-2.087, 1.476, 5.218], [-8.408, 4.314, 7.18], [-4.084, 4.378, 7.236], [-6.218, 3.014, 7.252], [-6.411, 8.901, 7.272], [0.013, 4.42, 7.353], [-8.44, 10.425, 7.409], [-2.022, 2.845, 7.435], [-10.463, 8.717, 7.508], [-11.853, 6.401, 9.072], [-4.178, 6.083, 9.098], [-8.679, 5.899, 9.096], [-6.445, 7.217, 9.175], [-2.034, 7.501, 9.361], [0.01, 5.912, 9.435], [-1.92, 1.573, 9.877], [-10.331, 8.836, 10.92], [-8.974, 4.295, 11.181], [-4.12, 4.757, 11.21], [-6.247, 2.985, 11.518], [-0.01, 2.028, 11.564], [-10.109, 6.51, 11.614], [-6.927, 7.456, 11.642], [1.867, 5.242, 11.647], [-0.654, 4.494, 11.741], [-2.568, 3.06, 11.797], [-8.149, 11.289, 11.873], [-2.581, 5.85, 12.983], [-9.076, 9.18, 12.988], [0.048, 6.99, 13.058], [-6.368, 10.002, 13.054], [-7.822, 4.771, 13.215], [-5.257, 5.321, 13.244], [-4.463, 7.99, 14.023], [-0.626, 4.093, 14.187], [-12.366, 6.155, 14.209], [-9.692, 6.491, 14.296], [-7.118, 7.366, 14.331], [-1.872, 8.669, 14.402], [-3.327, 3.672, 14.421], [1.9, 5.038, 14.43], [-7.727, 9.622, 15.495], [-3.897, 5.932, 15.594], [-2.82, 1.406, 15.629], [-10.341, 8.654, 15.579], [-5.003, 10.092, 15.581], [-1.269, 6.401, 15.617], [-6.551, 5.072, 15.647], [-0.325, 2.144, 15.853], [-11.018, 6.136, 16.856], [0.512, 4.703, 16.942], [-4.665, 3.245, 16.883], [-5.786, 7.632, 16.881], [3.087, 5.467, 16.93], [-2.077, 3.976, 16.959], [-3.12, 8.389, 16.922], [-8.412, 6.888, 16.856], [-7.593, 9.47, 18.128], [-0.28, 2.133, 18.364], [-1.306, 6.567, 18.22], [-6.536, 5.048, 18.231], [-9.157, 4.316, 18.184], [-10.21, 8.781, 18.197], [-2.885, 1.396, 18.255], [-3.919, 5.796, 18.223], [-12.278, 5.766, 19.484], [-0.817, 4.377, 19.575], [-6.011, 2.846, 19.541], [-7.061, 7.277, 19.454], [-9.678, 6.551, 19.44], [1.794, 5.079, 19.554], [-3.42, 3.598, 19.57], [-4.441, 8.009, 19.5], [1.002, 2.493, 20.809], [-0.037, 6.936, 20.893], [-5.225, 5.429, 20.83], [-6.279, 9.846, 20.743], [-1.622, 1.78, 20.88], [-2.634, 6.161, 20.87], [-7.832, 4.691, 20.763], [-8.846, 9.151, 20.73], [-12.301, 5.857, 22.09], [-0.808, 4.345, 22.204], [-6.047, 2.824, 22.168], [-7.06, 7.281, 22.053], [-9.667, 6.506, 22.018], [1.798, 5.163, 22.144], [-3.444, 3.622, 22.197], [-4.448, 7.938, 22.11]]}, "structure_relaxed_in_r2scan": {"lattice_angstrom": [[4.174, 5.904, 0.0], [-12.523, 5.904, 0.0], [-1.69, -2.448, 38.346]], "species": ["Ti", "Ti", "Ti", "Ga", "Ga", "Ti", "Ga", "Ga", "Ti", "Ti", "Ti", "Ti", "Ti", "Ti", "Ti", "Ti", "P", "Ga", "Ga", "Ga", "Ti", "Ti", "Ti", "Ti", "P", "P", "P", "P", "Ti", "In", "In", "In", "P", "P", "P", "In", "In", "In", "In", "P", "P", "In", "In", "P", "P", "In", "In", "In", "In", "In", "P", "P", "P", "P", "In", "In", "In", "In", "P", "P", "P", "P", "In", "In", "In", "In", "P", "P", "P", "P", "In", "In", "In", "In", "P", "P", "P", "P", "In", "In", "In", "In", "P", "P", "P", "P", "In", "In", "In", "In", "P", "P", "P", "P", "P", "P", "In", "In", "P", "P", "In", "In", "In", "In", "In", "P", "P", "In", "P", "P", "P", "P", "In", "Ti", "Ti", "In", "Ti", "P", "Ti", "P", "Ti", "Ti", "In", "Ti", "Ti", "Ti", "Ga", "Ti", "Ti", "Ga", "Ti", "Ti", "Ga", "Ga", "Ga", "Ti", "Ti", "Ti", "Ti", "Ga", "Ga", "Ga", "Ti", "Ti", "Ti", "Ti", "Ti", "Ti", "Ti", "Ti", "Ti", "Ti", "Ti", "Ti", "Ga", "Ga", "Ga", "Ga", "Ga", "Ga", "Ga", "Ga", "Ti", "Ti", "Ti", "Ti", "Ti", "Ti", "Ti", "Ti", "Ti", "Ti", "Ti", "Ti", "Ti", "Ti", "Ti", "Ti", "Ga", "Ga", "Ga", "Ga"], "cartesian_positions_angstrom": [[-8.48, 11.226, -15.188], [-7.46, 6.749, -15.155], [-1.202, 3.858, -14.862], [-10.072, 6.046, -15.001], [-4.83, 7.514, -14.925], [-2.25, 8.259, -14.8], [-3.817, 3.095, -14.757], [1.418, 4.564, -14.812], [-6.686, 9.349, -13.82], [-9.235, 8.597, -13.79], [-1.933, 1.194, -13.642], [-0.429, 6.389, -13.616], [-8.238, 4.266, -13.646], [0.643, 1.948, -13.593], [-3.094, 5.649, -13.55], [-5.668, 4.999, -13.549], [-7.414, 6.917, -12.793], [-8.488, 11.04, -12.741], [-1.249, 3.731, -12.347], [-2.287, 8.279, -12.299], [-9.763, 6.154, -12.331], [-5.09, 7.546, -12.201], [-3.827, 3.155, -11.948], [1.321, 4.622, -12.004], [0.788, 6.828, -11.539], [-5.554, 9.801, -11.598], [-10.448, 8.271, -11.566], [-4.343, 5.481, -11.374], [-8.01, 8.833, -11.226], [-0.483, 0.84, -10.715], [-7.364, 5.617, -10.431], [-2.17, 8.766, -9.659], [-4.135, 4.316, -9.507], [0.162, 4.642, -9.524], [-8.21, 10.316, -9.235], [-1.816, 3.019, -9.486], [2.084, 3.138, -9.008], [-5.722, 9.359, -8.879], [-8.435, 5.678, -7.472], [-2.105, 7.44, -7.403], [-6.31, 7.3, -7.361], [-4.166, 5.924, -7.307], [-0.003, 5.962, -7.339], [-2.127, 1.582, -7.329], [-10.421, 7.304, -7.225], [-0.074, 0.097, -7.199], [-6.262, 8.855, -5.218], [-6.262, 2.952, -5.218], [-10.436, 8.855, -5.218], [-2.087, 2.952, -5.218], [-8.349, 4.428, -5.218], [-4.174, 4.428, -5.218], [-8.349, 10.331, -5.218], [0.0, 4.428, -5.218], [-8.349, 5.904, -3.131], [-4.174, 5.904, -3.131], [-12.524, 5.904, -3.131], [0.0, 5.904, -3.131], [-6.262, 7.38, -3.131], [-2.087, 7.38, -3.131], [-10.436, 7.38, -3.131], [-2.087, 1.476, -3.131], [-6.262, 8.855, -1.044], [-6.262, 2.952, -1.044], [-10.436, 8.855, -1.044], [-2.087, 2.952, -1.044], [-8.349, 4.428, -1.044], [-4.174, 4.428, -1.044], [-8.349, 10.331, -1.044], [0.0, 4.428, -1.044], [-8.349, 5.904, 1.044], [-4.174, 5.904, 1.044], [-12.524, 5.904, 1.044], [0.0, 5.904, 1.044], [-6.262, 7.38, 1.044], [-2.087, 7.38, 1.044], [-10.436, 7.38, 1.044], [-2.087, 1.476, 1.044], [-6.262, 8.855, 3.131], [-6.262, 2.952, 3.131], [-10.436, 8.855, 3.131], [-2.087, 2.952, 3.131], [-8.349, 4.428, 3.131], [-4.174, 4.428, 3.131], [-8.349, 10.331, 3.131], [0.0, 4.428, 3.131], [-8.349, 5.904, 5.218], [-4.174, 5.904, 5.218], [-12.524, 5.904, 5.218], [0.0, 5.904, 5.218], [-6.262, 7.38, 5.218], [-2.087, 7.38, 5.218], [-10.436, 7.38, 5.218], [-2.087, 1.476, 5.218], [-8.439, 4.308, 7.181], [-4.105, 4.371, 7.236], [-6.253, 3.014, 7.261], [-6.446, 8.895, 7.278], [-0.015, 4.458, 7.356], [-8.438, 10.457, 7.441], [-2.033, 2.858, 7.439], [-10.5, 8.756, 7.491], [-11.76, 6.506, 9.044], [-4.212, 6.097, 9.071], [-8.727, 5.842, 9.144], [-6.501, 7.183, 9.176], [-2.078, 7.515, 9.385], [-0.032, 5.954, 9.44], [-1.906, 1.542, 9.879], [-10.261, 8.824, 10.929], [-8.956, 4.179, 11.204], [-4.123, 4.762, 11.198], [-6.261, 2.958, 11.57], [0.022, 2.117, 11.54], [-10.065, 6.502, 11.667], [-6.873, 7.511, 11.642], [1.853, 5.235, 11.571], [-0.644, 4.547, 11.787], [-2.541, 3.078, 11.768], [-8.098, 11.328, 11.876], [-2.577, 5.892, 12.999], [-9.048, 9.222, 13.029], [0.068, 6.989, 13.014], [-6.342, 10.007, 13.081], [-7.818, 4.741, 13.23], [-5.218, 5.345, 13.244], [-4.435, 7.981, 14.042], [-0.627, 4.138, 14.214], [-12.309, 6.154, 14.218], [-9.653, 6.483, 14.318], [-7.096, 7.357, 14.316], [-1.839, 8.683, 14.388], [-3.319, 3.667, 14.402], [1.911, 5.045, 14.418], [-7.713, 9.623, 15.52], [-3.89, 5.914, 15.599], [-2.823, 1.414, 15.59], [-10.331, 8.646, 15.545], [-4.991, 10.094, 15.584], [-1.262, 6.417, 15.64], [-6.534, 5.074, 15.655], [-0.322, 2.15, 15.827], [-11.007, 6.171, 16.864], [0.534, 4.704, 16.956], [-4.66, 3.227, 16.914], [-5.776, 7.627, 16.892], [3.085, 5.472, 16.928], [-2.081, 3.966, 16.956], [-3.11, 8.385, 16.919], [-8.384, 6.896, 16.878], [-7.573, 9.476, 18.143], [-0.274, 2.135, 18.345], [-1.321, 6.56, 18.236], [-6.524, 5.049, 18.227], [-9.144, 4.321, 18.188], [-10.197, 8.783, 18.175], [-2.885, 1.385, 18.227], [-3.919, 5.794, 18.228], [-12.274, 5.77, 19.483], [-0.803, 4.373, 19.571], [-6.003, 2.85, 19.548], [-7.059, 7.276, 19.47], [-9.687, 6.553, 19.442], [1.802, 5.068, 19.547], [-3.395, 3.596, 19.56], [-4.43, 8.015, 19.504], [0.985, 2.484, 20.824], [-0.029, 6.933, 20.852], [-5.228, 5.43, 20.81], [-6.299, 9.834, 20.736], [-1.598, 1.762, 20.843], [-2.622, 6.17, 20.85], [-7.807, 4.704, 20.767], [-8.837, 9.15, 20.745], [-12.288, 5.833, 22.09], [-0.802, 4.342, 22.189], [-6.031, 2.822, 22.169], [-7.042, 7.278, 22.071], [-9.666, 6.526, 22.004], [1.796, 5.16, 22.138], [-3.43, 3.617, 22.179], [-4.43, 7.937, 22.112]]}}], "notes_on_the_results": {"notes": ["in its cell the two crystals have mixed, so the interface isn't abrupt: the barrier there is that of the mixed layer found, and not of the contact's own crystal and face, and the interface energy includes the heat of that reaction, as far as this thin cell and short search let it go", "the search could add or remove atoms at the chemical potentials given, as if from a reservoir, and the interface energy includes what that gained; had the two crystals been their only source, with pure elements left over, the same cells would give 0.55 J/m², or less if those elements reacted in turn"]}, "run_times": ["structure search with the learned potential PET-MAD (182 atoms): 1,383 s on 16 vCPUs (AMD EPYC).", "r²SCAN relaxation in our DFT code (182 atoms): 309 s on 16 vCPUs (AMD EPYC).", "r²SCAN single point in our DFT code (182 atoms): 392 s on 60 vCPUs (Intel Xeon)."]}